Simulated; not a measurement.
{"formula": "Bi12TiO20", "space_group": "I23", "property": "point defect", "of": {"defect": "Bi on Ti's site"}, "method": {"name": "r²SCAN supercell at one k-point, searched from several starting structures in PBEsol, corrected for its size, and set against HSE06's band edges", "program": "VASP 6.6.1, with our DFT code for the band edges and the permittivity, and pydefect 0.10.1 for the correction", "known_error": "This sort of defect wasn't checked systematically, but donors' levels deeper than 0.1 eV were 0.4 eV from measured ones on average, and anion vacancies' 0.6 eV; formation energies were 0.5 eV off for Schottky and Frenkel pairs, nearly all in halides, and a like calculation of neutral oxygen vacancies was 0.8 eV off."}, "notes": ["Charges from +1 to −1 were calculated, in a supercell of 66 atoms whose images lie 10.2 Å apart. There, at one mean-value k-point, away from Γ, VASP relaxed twelve defect structures with PBEsol, and then, with r²SCAN, the best at each charge that the defect held. A relaxation stops, often at its first step in the second functional, once it is predicted to gain under 4 meV more in the first or 8 meV in the second, and that gain is counted. One that runs out of steps may have up to 50 meV left. The size correction (after Kumagai and Oba) uses a static permittivity of 42.", "Only the nearest neighbours are listed, so longer bonds may be left out. In such a compound of Bi and Ti, HSE06's gap may be too wide as well as too narrow, and the levels' depths err with it. The edges' error also passes into the formation energies of charged states, and of those with a shallow or localised carrier.", "The remaining notes are on the crystal's structure and ground state.", "With spin–orbit coupling a gap in r²SCAN is usually too narrow, so it needn't be nearer the real one than the gap without."], "caution": "Some of these results are doubtful; see the notes after them.", "structure": {"cell": {"a": 10.216}, "sites": [["Bi", "24f", 0.0159, 0.1769, 0.3189], ["Ti", "2a", 0, 0, 0], ["O", "8c", 0.1932, 0.1932, 0.1932], ["O", "8c", 0.3967, 0.3967, 0.3967], ["O", "24f", 0.0125, 0.3667, 0.7479]], "relaxed_in": "r²SCAN", "starting_structure": "a calculated one from the Materials Project"}, "values": {"host_band_gap_eV": 3.53, "stable_charges": [1, -1], "further_charges_may_be_stable": true, "transition_levels": [{"charges": "+1/-1", "above_valence_band_eV": 1.39, "below_conduction_band_eV": 2.14}], "formation_energy_with_fermi_level_at_valence_band_top_eV": {"+1": -0.27, "-1": 2.51}, "formation_energy_with_fermi_level_in_mid_gap_eV": 0.74, "growth_for_these_energies": {"favours_the_defect": "most", "chemical_potentials_from_elements_at_0_K_eV": {"Bi": -1.56, "Ti": -8.3}, "in_equilibrium_with": ["O₂ gas at 1000 K and 1 bar", "solid Bi₂O₃ from the Materials Project"]}, "opposite_growth": {"chemical_potentials_from_elements_at_0_K_eV": {"Bi": 0.0, "Ti": -5.88}, "in_equilibrium_with": ["elemental Bi", "solid Bi₄Ti₃O₁₂ from the Materials Project"], "adds_to_formation_energy_eV": 0.86}}, "ground_state": {"method": "r²SCAN", "program": "our DFT code", "energy_above_hull_meV_per_atom": 0, "magnetic_order": "none"}, "notes_on_the_results": {"notes": ["Aligned by the mean electrostatic potential, HSE06's valence-band top lies 0.49 eV below r²SCAN's, and its conduction-band bottom 0.21 eV above r²SCAN's, whose gap is 2.83 eV with the supercell's settings. These values leave out spin–orbit coupling, which narrows the ground state's gap by 0.29 eV. Unless it is said below, a deep level stays put while those edges move, so its depth changes by that edge's shift.", "The level (+1/−1) is where those two charges cross, but the charge 0 may be stable between them, since the search for a trapped hole found only one that has at most a quarter of its orbital on any one atom, and whose depth this method can't give. Such a carrier can still be a small polaron that one atom shares with its neighbours. By r²SCAN or r²SCAN+rVV10, with the self-interaction taken out, most that we examined had over two thirds of their orbital on seven atoms. The charge of +1 may not be stable at all, since the state at a charge of 0 may lie lower.", "At a charge of +1, it has 5 O at 2.04 to 2.30 Å, where Ti had 4 O at 1.83 Å, and lies 0.3 Å off the site, and one O atom has moved 0.8 Å towards the defect's site. At a charge of −1, it has 4 O at 2.22 to 2.27 Å, where Ti had 4 O at 1.83 Å.", "These further numbers aren't settled. A state at a charge of 0 isn't counted, since a carrier might trap itself more deeply. If it is counted, then by r²SCAN's own states, at +1, 0 and −1, the metastable (0/−1) lies 1.39 eV above the valence-band top. At a charge of 0 the search for a trapped hole found one that is bound by 1.34 eV, but only 20% of it lies on its leading atom. The distortion that traps the hole costs 0.87 eV, so that its light would peak at 1.31 eV.", "O₂ is taken as no richer than at 1000 K and 1 bar, and all else is at 0 K. With the Fermi level less than 0.27 eV above the valence-band top, or less than 1.02 eV below the conduction-band bottom, its energy is below zero, so it would form until it had pushed the Fermi level back.", "The remaining notes are on the crystal's structure and ground state.", "The ground state's band edges weren't searched for again with spin–orbit coupling, so its gap with that may be too wide.", "Without spin–orbit coupling, a wide gap in r²SCAN of an oxide of Bi is typically within about 10% of the measured edge of absorption."]}, "run_times": {"this_property": ["Our DFT code, r²SCAN single point (33 atoms, 5×5×5 k-mesh): 18 s on 16 vCPUs (AMD EPYC).", "Our DFT code, HSE06 single point with band energies (33 atoms, 3×3×3 k-mesh, bands at 2 k-points): 2.4 min on 16 vCPUs (AMD EPYC).", "Our DFT code, r²SCAN single point with band energies (33 atoms, 32 k-points, bands at 4 k-points): 29 s on 4 vCPUs (AMD EPYC).", "Our DFT code, r²SCAN DFPT Γ-point phonons, permittivity and Born charges with their ground state (33 atoms, 3×3×3 k-mesh, further k-points of its own for the field's response): 3.2 min on 16 vCPUs (AMD EPYC).", "pydefect, finite-size charge corrections, 16 runs: 2 to 4 s each on 4 vCPUs (AMD EPYC), summing to 44 s.", "Its runs, timed or not, include those on the perfect crystal, and any on an element, but not those behind its hull of competing phases."]}}